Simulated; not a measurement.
{"formula": "YZr2Co9", "space_group": "R-3m", "property": "magnetic ground state among collinear orders", "method": {"name": "r²SCAN", "program": "dft", "known_error": "On metals of V to Ni other than oxides and halides in our tests, it told rightly whether a magnet has a net moment or is an antiferromagnet in 82 of 96, made strong magnets' net moments 14% too large on average, and gave moments to 13 of 22 that have no magnetic order. Its competing phases and elements may have used any of our builds. Put on one zero, their energies agreed within 0.13 meV per atom in nine of ten, but about one magnetic run in fifty ended in another state."}, "notes": ["The moments are spins alone, and a site's is that within a sphere whose radius is about 0.4 of its atom's shortest bond.", "A label such as Co1 counts that element's sites, in the structure's order.", "Moments that are too large can reverse the polarisation's sign, as they do in iron.", "r²SCAN puts the magnetic metals Cr, Fe and Co too low in energy beside many of their compounds, so one that has been made can seem unstable, most of all where that element is among its competing phases.", "In our tests r²SCAN made most magnetic metals' net moments too large, a few by over half. A weak moment can be several times too large, and even a large one may not be real."], "caution": "Some of these results are doubtful; see the notes after them.", "structure": {"cell": {"a": 4.904, "c": 23.775}, "sites": [["Y", "3a", 0, 0, 0], ["Zr", "6c", 0, 0, 0.1413], ["Co", "3b", 0, 0, 0.5], ["Co", "6c", 0, 0, 0.3302], ["Co", "18h", 0.1683, 0.8317, 0.2494]], "relaxed_in": "r²SCAN", "starting_structure": "a calculated one from the Alexandria database"}, "values": {"magnetic_order": "ferromagnetic", "kind_of_order_is_decided_in_this_method": true, "net_moment_μB_per_formula_unit": 11.47, "magnetisation_T": 0.81, "site_moments_μB": {"Y": -0.22, "Zr": -0.44, "Co1": 1.58, "Co2": 1.79, "Co3": 1.58}, "spin_polarisation_at_fermi_level_percent": -51, "list_of_orders": [{"order": "parallel spins", "energy_meV_per_magnetic_atom": 0}, {"order": "spins opposed in none of the Co2–Co3 pairs at 2.39 Å, none of the Co1–Co3 pairs at 2.42 Å and all of the Co2–Co3 pairs at 2.50 Å", "energy_meV_per_magnetic_atom": 64}, {"order": "spins opposed in half of the Co2–Co3 pairs at 2.39 Å, half of the Co1–Co3 pairs at 2.42 Å and half of the Co2–Co3 pairs at 2.50 Å", "energy_meV_per_magnetic_atom": 83}, {"order": "spins opposed in all of the Co2–Co3 pairs at 2.39 Å, all of the Co1–Co3 pairs at 2.42 Å and all of the Co2–Co3 pairs at 2.50 Å", "energy_meV_per_magnetic_atom": 164}]}, "ground_state": {"method": "r²SCAN", "program": "dft", "energy_above_hull_meV_per_atom": 35}, "notes_on_the_results": {"notes": ["By their coarse meshes of k-points, the list's energies can be several meV off.", "The polarisation is averaged over about 0.1 eV, and is negative since it favours the minority spin.", "Learned potentials relaxed some other structures of this formula and put them higher, and DFT didn't calculate them, so one may still be lower.", "The opposed moments on Zr are too small to count in the order's name, and over 0.5 μB they would make it ferrimagnetic.", "This is the lowest state found from 14 collinear starts. The list's distances and energies, per Co, are from rougher runs with fewer k-points, on the structure relaxed from parallel spins. With the two compared states relaxed and with the full k-points, the best other state (spins opposed in half of the Co2–Co3 pairs at 2.39 Å, half of Co1–Co3 at 2.42 Å and half of Co2–Co3 at 2.50 Å) lies 54 meV per Co higher. The list leaves out further states, from +89 up.", "The best other state, which lay at +83 meV per Co in the rougher runs, has relaxed into a structure that differs from the ground state's by a strain of up to 2.7% and shifts of up to 0.18 Å. A start with parallel spins that is relaxed from there reaches no clearly lower form."]}}